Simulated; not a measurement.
{"formula": "CsNaNpI6", "space_group": "P-31c", "property": "relaxed structure and formation energy", "method": {"name": "r²SCAN+U (U = 1 eV on Np)", "program": "dft", "known_error": "On 18 oxides and halides of Np and Pu in our tests, each left out of the fit of its elements' energies, it missed measured formation enthalpies by 0.04 eV per atom on average, but, partly against estimated enthalpies, it put some halides 0.05 to 0.27 too low."}, "notes": ["A learned potential took the relaxation's first steps, and DFT finished it. No distortion of lower symmetry was looked for, except any that an order of spins or orbitals brings, so the crystal may be unstable against one.", "The values with spin–orbit coupling rest on a further run, with no atom moved and the spins started along c. All the others leave it out.", "The hull is built from a list of measured and predicted phases of these elements, in the same method. Most of those were relaxed by a learned potential and then loosely by DFT, which in a few left the potential's cell as it was.", "The energies of the metals with a U, and of O₂, F₂ and Cl₂, each have a shift that is fitted to measured formation enthalpies.", "In our tests on halides, partly against estimated enthalpies, the method favoured trivalent Np too much, by up to 0.25 eV per atom, which bears on the energy above the hull.", "The formation energy is relative to bcc Cs, bcc Na, Np's fitted energy and solid I₂.", "Our list of phases has no other structure of this formula, so none was compared.", "The moments on neptunium are the spins alone, without the orbital moment, which opposes the spin and is usually as large or larger. The real moments on neptunium, and their order, may be quite different, or they may vanish.", "Neptunium has no stable isotope, so this crystal is radioactive.", "Its gap is called direct or indirect in the zone of the magnetic cell, which is twice as large as the crystal's primitive cell and folds its bands.", "The formation energy isn't corrected for spin–orbit coupling.", "In our tests on NpO₂ and PuO₂, the gap in r²SCAN+U was 0.9 to 1.4 eV too narrow (against the measured gaps in McCleskey et al., J. Appl. Phys. 113, 013515, 2013).", "With spin–orbit coupling a gap in r²SCAN+U is usually too narrow, so it needn't be nearer the real one than the gap without.", "r²SCAN+U can choose the wrong magnetic order, or give one to a crystal that really has none."], "caution": "Some of these results are doubtful; see the notes after them.", "values": {"formation_energy_eV_per_atom": -1.358, "energy_above_hull_meV_per_atom": 43, "band_gap_eV": 1.57, "gap_is_direct": true, "least_direct_gap_eV": 1.57, "density_g_per_cm3": 3.99, "volume_Å3_per_atom": 53.43, "magnetic_order": "antiferromagnetic", "kind_of_order_is_decided_in_this_method": false, "net_moment_μB_per_formula_unit": 0.0, "band_gap_with_spin_orbit_eV": 1.41, "dimensions_of_bonding": 3, "is_polar": false, "nearest_neighbours_Å": {"Np–I": 3.01, "Na–I": 3.2, "Cs–I": 3.87}, "neighbours": {"Cs": "6 I at 3.87 Å [CsI₆ octahedron, angles 80 to 100°]", "Na": "6 I at 3.20 Å [NaI₆ octahedron, angles 81 to 94°]", "Np": "6 I at 3.01 Å [NpI₆ octahedron, angles 87 to 94°]", "I": "1 Np at 3.01 Å, 1 Na at 3.20 Å and 1 Cs at 3.87 Å"}, "lowest_mixture_of_other_formulas": [{"formula": "Cs2NpI6", "space_group": "Fm-3m", "share_of_atoms": 0.4, "formation_energy_eV_per_atom": -1.495, "structure_is_by_analogy": true}, {"formula": "NpI3", "space_group": "Cmcm", "share_of_atoms": 0.267, "formation_energy_eV_per_atom": -1.453, "structure_is_from": "the Materials Project"}, {"formula": "NaI", "space_group": "Fm-3m", "share_of_atoms": 0.222, "formation_energy_eV_per_atom": -1.484, "structure_is_from": "the Materials Project"}, {"formula": "CsI4", "space_group": "P2_1/c", "share_of_atoms": 0.111, "formation_energy_eV_per_atom": -0.775, "structure_is_from": "the Materials Project"}], "energy_above_that_mixture_meV_per_atom": 43}, "structure": {"cell": {"a": 7.995, "c": 17.373}, "sites": [["Cs", "2b", 0, 0, 0], ["Na", "2c", "1/3", "2/3", 0.25], ["Np", "2d", "2/3", "1/3", 0.25], ["I", "12i", 0.0185, 0.3685, 0.6492]], "relaxed_in": "r²SCAN+U (U = 1 eV on Np)", "before_relaxation": {"source": "a calculated one from the Alexandria database", "space_group": "P-31c", "cell": {"a": 8.145, "c": 17.101}, "sites": [["Cs", "2b", 0, 0, 0], ["Na", "2c", "1/3", "2/3", 0.25], ["Np", "2d", "2/3", "1/3", 0.25], ["I", "12i", 0.0219, 0.3781, 0.647]]}}, "notes_on_the_results": {"notes": ["Through its 6 I, Na shares edges with 3 Np. Through its 6 I, Np shares edges with 3 Na. That count leaves out Cs.", "The magnetic order is undecided, since the lowest states are too close to rank with confidence. The spins lie 8.0 Å or more apart and hardly couple, so they would be paramagnetic at all but the lowest temperatures.", "Occupations of the f shells' natural orbitals, out of 1 for each spin, with U = 1 eV on Np: Np, majority 1.00 × 3, 0.19 × 3, 0.00 and minority 0.09 × 2, 0.08, 0.02 × 3, 0.00. These 5f orbitals are found without spin–orbit coupling, which would mix them, so the real states are combinations of them.", "The electrons with a U may settle in several states, and this is the lowest that a search found in this cell.", "Its band edges weren't searched for again with spin–orbit coupling, so its gap with that may be too wide."]}, "run_times": {"relaxation_and_ground_state": ["The learned potential PET-OMat, first guess at the structure, which DFT may not use (18 atoms): 8 s on 4 vCPUs (AMD EPYC).", "r²SCAN+U single point, 7 runs (18 atoms, spin-polarised): from 74 s (12 k-points, light settings) to 7.4 min (12 k-points) on 4 vCPUs (Intel Xeon), summing to 23 min.", "r²SCAN+U single point, 9 runs (spin-polarised): from 28 s (18 atoms, 32 k-points, light settings) to 3.6 min (18 atoms, 12 k-points) on 16 vCPUs, summing to 15 min.", "r²SCAN+U search for the lowest filling of the orbitals, 2 runs (spin-polarised, light settings): 3.5 min (36 atoms, 2 k-points) and 27 min (18 atoms, 4 k-points) on 4 vCPUs (Intel Xeon).", "r²SCAN+U relaxation, 3 runs (spin-polarised): from 2.7 min (18 atoms, 48 k-points, 2 steps) to 7.8 min (36 atoms, 24 k-points, 2 steps) on 16 vCPUs (Intel Xeon), summing to 15 min.", "r²SCAN+U single point with band energies, 3 runs (36 atoms, spin-polarised): from 3.5 min (4 k-points, bands at 11 k-points) to 17 min (24 k-points, bands at 90 k-points) on 16 vCPUs (Intel Xeon), summing to 37 min.", "r²SCAN+U+SOC single point with band energies (36 atoms, 4 k-points, bands at 11 k-points): 25 min on 32 vCPUs (Intel Xeon).", "Together these used 35 vCPU-hours."]}}